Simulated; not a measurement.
{"formula": "CaYCuZn", "space_group": "F-43m", "property": "orbital make-up of the electronic states", "method": {"name": "r²SCAN, with Löwdin's projections of the states", "program": "our DFT code", "known_error": "In our tests on 61 crystals, our DFT code and VASP agreed within 0.05 eV on a centre and 1 point on a share nine times in ten, but another choice of orbitals often changes a share by 10 to 60% of itself, and typically moves a centre by 0.1 eV, or by 0.3 for an early metal's d and 0.7 for a metal's p."}, "notes": ["Our DFT code projects the states on free atoms' orbitals, made orthogonal by Löwdin's method, and our own script averages over energy, so counts and shares are approximate.", "A shell's centre is the mean energy of the middle 80% of its filled states, over all its element's atoms, and its marks are the means around their 10% and 90% points. Its count includes its share of the bonds, so a formally empty shell has one too.", "In our tests against measurement (in arXiv:1505.05245 and arXiv:2007.11150), r²SCAN put the d states of Zn and Cd 1.6 to 3.2 eV too high.", "Energies are from the Fermi level, and states are counted down to −12 eV, or −17 for Y 4d and Zn 3d. A shell may have gaps between its marks, so its centre is a mean and needn't be a level. Weight in a distant band can pull a mark far out, and the centre too.", "Densities of states are of both spins, and are converged to about 5%, except beside narrow peaks and in dips. Those at the Fermi level are averaged over about 0.1 eV, so beside a steep edge they take in its tail.", "The rest of the states lies in shells that aren't named, such as most elements' outer s, or in no orbital, as between the atoms. Most metals' empty p shells aren't projected on, so their neighbours' counts and shares take in part of that weight.", "The empty d shell of Ca is projected on for the shares, and not for the counts.", "The d shells of Ca and Y are wide enough to take in part of the neighbours' states, so their weight in the filled states and at the Fermi level can be too high."], "structure": {"cell": {"a": 7.071}, "sites": [["Ca", "4a", 0, 0, 0], ["Y", "4b", 0.5, 0.5, 0.5], ["Cu", "4c", 0.25, 0.25, 0.25], ["Zn", "4d", 0.75, 0.75, 0.75]], "relaxed_in": "r²SCAN", "starting_structure": "a calculated one from the Alexandria database"}, "values": {"filled_shells": {"Y 4d": {"electrons_per_atom": 2.6, "centre_eV": -1.58, "lower_mark_eV": -4.0, "upper_mark_eV": -0.2}, "Cu 3d": {"electrons_per_atom": 9.8, "centre_eV": -2.83, "lower_mark_eV": -3.0, "upper_mark_eV": -2.6}, "Zn 3d": {"electrons_per_atom": 10.0, "centre_eV": -7.25, "lower_mark_eV": -7.3, "upper_mark_eV": -7.2}}, "states_at_the_fermi_level_per_eV_per_atom": 0.66, "mean_states_per_eV_per_atom_in_ranges_from_the_fermi_level": {"−1.5 to 0 eV": 0.59, "−0.3 to 0 eV": 0.62, "0 to 0.3 eV": 0.58, "0 to 1.5 eV": 0.62}, "shares_at_the_fermi_level_percent": {"Y 4d": 44, "Ca 3d": 16, "Cu 3d": 4, "the rest": 36}, "states_at_the_fermi_level_per_eV_per_atom_of_its_element": {"Ca 3d": 0.43, "Y 4d": 1.15, "Cu 3d": 0.1, "Zn 3d": 0.009}}, "ground_state": {"method": "r²SCAN", "program": "our DFT code", "energy_above_hull_meV_per_atom": 73, "magnetic_order": "none"}, "notes_on_the_results": {"notes": ["Within 1.5 eV of the Fermi level the density of states, per eV and atom and averaged over about 0.1 eV, is highest (0.93) at +1.20 eV. Within 1.5 eV of the Fermi level it is lowest (0.21) at the lower end of that range."]}, "run_times": {"this_property": ["Our DFT code, r²SCAN single point with density of states, 2 runs (4 atoms, 9×9×9 k-mesh, 16×16×16 k-mesh for the density of states): 29 to 40 s each on 4 vCPUs (Intel Xeon).", "Of these, the runs added for the analysis of the shells (methods run: r²SCAN) used 1.9 vCPU-minutes.", "Of these, the runs added for the analysis of the Fermi level (methods run: r²SCAN) used 2.7 vCPU-minutes.", "A calculation may also rest on runs that weren't added for it."]}}